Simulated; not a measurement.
{"formula": "Ba2CuN2", "space_group": "I4/mmm", "property": "plasma frequency and Fermi velocity", "method": {"name": "r²SCAN", "program": "The DFT code and BoltzTraP2 26.3.1", "known_error": "In our tests on 28 metals, its plasma frequencies missed the measured ones by 13% in the median and were mostly too high, most of all in the magnets Fe and FeSn, at 1.7 and 2.6 times the measured."}, "notes": ["BoltzTraP2 interpolated the bands from 525 irreducible k-points. The sums over the Fermi surface are at 300 K, without spin–orbit coupling. The plasma frequency is Drude's, unscreened. All electrons are taken to have one mean free path λ, which isn't calculated. Correlations that make electrons heavier are left out.", "These are the figures of the magnetic order that is given, and can change much with that order.", "The remaining notes are on the crystal's structure and ground state.", "r²SCAN can give a metal moments that are too large, or that the real one lacks, and can choose the wrong order."], "caution": "Some of these results are doubtful; see the notes after them.", "structure": {"cell": {"a": 4.075, "c": 12.948}, "sites": [["Ba", "4e", 0, 0, 0.3501], ["Cu", "2a", 0, 0, 0], ["N", "4e", 0, 0, 0.1381]], "relaxed_in": "r²SCAN", "starting_structure": "a calculated one from the Alexandria database"}, "values": {"plasma_frequency_eV": 2.04, "rms_fermi_velocity_1e5_m_per_s": 3.37, "resistivity_times_mean_free_path_1e-16_ohm_m2": 40.2, "lowest_plasma_frequency_eV": 0.19, "highest_plasma_frequency_eV": 2.5, "resistivity_times_mean_free_path_along_best_axis_1e-16_ohm_m2": 26.8, "resistivity_times_mean_free_path_along_worst_axis_1e-16_ohm_m2": null, "spin_polarisation_of_current_percent": -100}, "ground_state": {"method": "r²SCAN", "program": "dft", "energy_above_hull_meV_per_atom": 80, "magnetic_order": "ferromagnetic", "kind_of_order_is_decided_in_this_method": false}, "notes_on_the_results": {"notes": ["The plasma frequency is 2.50 eV in the ab plane and 0.19 along c, with a root mean square of 2.04.", "The resistivity times λ is 26.8 × 10⁻¹⁶ Ω m² in the ab plane and 4700 along c, with a harmonic mean of 40.2. A product of over 999 isn't given as a value, since it is only rough, and the k-mesh's noise can make it far too low.", "The mean plasma frequency is 0.01 eV for the majority spin and 2.04 eV for the minority spin, which add in squares. In these sums the two spins have 0.00 and 0.30 states per eV and atom. With one relaxation time, the current's spin polarisation is 100%, in favour of the minority spin.", "A plasma frequency under 0.2 eV may be mostly the k-mesh's noise.", "The remaining notes are on the crystal's structure and ground state.", "The magnetic order is undecided, since the lowest states are too close to rank with confidence."]}, "run_times": {"this_property": ["r²SCAN single point with band energies, 5 runs (5 atoms, 1,152 k-points, spin-polarised): from 7 s to 11 s (both of those: bands at 320 k-points) on 16 vCPUs (AMD EPYC), summing to 48 s.", "BoltzTraP2, band interpolation and Boltzmann transport, 3 runs (5 atoms, 4 bands): from 3 s (87 irreducible k-points) to 5 s (525 irreducible k-points) on 4 vCPUs (AMD EPYC), summing to 11 s.", "Together these used 14 vCPU-minutes."]}}